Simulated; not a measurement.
{"formula": "TiS2", "space_group": "R-3m", "property": "Bader charges", "method": {"name": "r²SCAN+rVV10, with Bader's analysis of the density", "program": "our DFT code", "known_error": "In our tests on over 100 crystals, our DFT code's and VASP's mean charges of an element differed by 0.01 e in the median, and by about 0.3 e at most, in perchlorates, where our DFT code's match a calculation with all the electrons."}, "notes": ["A Bader charge is not an oxidation state: in a salt it's usually smaller, and in an alloy it also counts how the atoms share the space.", "Our own script averages the atoms' charges, and gives any maximum of the density on a bond between two like atoms of a non-metal or metalloid to those atoms."], "caution": "The crystal's structure or ground state is in some doubt; see the notes after the results.", "structure": {"cell": {"a": 3.41, "c": 18.91}, "sites": [["Ti", "3a", 0, 0, 0], ["S", "6c", 0, 0, 0.4076]], "relaxed_in": "r²SCAN+rVV10", "starting_structure": "a calculated one from the Materials Project"}, "values": {"mean_charges_e": {"Ti": 1.86, "S": -0.93}, "mean_basin_volumes_Å3": {"Ti": 8.6, "S": 27.4}}, "ground_state": {"method": "r²SCAN+rVV10", "program": "our DFT code", "energy_above_hull_meV_per_atom": 27, "magnetic_order": "none"}, "notes_on_the_results": {"notes": ["The remaining notes are on the crystal's structure and ground state.", "The crystal's relaxation moved far from the starting structure.", "The crystal lies 27 meV per atom above another structure of this formula, one from the Materials Project in space group P-3m1.", "In r²SCAN+rVV10, a gap as narrow as this crystal's is often half the real one, or less."]}, "run_times": {"this_property": ["Our DFT code, r²SCAN+rVV10 single point with Bader charges (3 atoms, 722 k-points): 6 s on 4 vCPUs (AMD EPYC)."]}}